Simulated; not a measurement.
{"formula": "CuRhO2", "space_group": "R-3m", "property": "dielectric response", "method": {"name": "r²SCAN perturbation theory, at 0 K", "program": "dft", "known_error": "In our tests against measurements, in r²SCAN, electronic permittivities over 5, in transition metals' compounds, were typically 16% too high (12 crystals), and static ones under 20 in those compounds were 13% off (10, mostly measured at room temperature)."}, "notes": ["In our tests on crystals that have gaps under 1.5 eV and no Pb or Bi, the electronic permittivity was up to 40% off.", "Our six compounds of Cu had electronic permittivities 15 to 38% too high.", "The indices and the reflectance, at normal incidence, hold well below the gap and above the vibrations, and the polarisability is by Clausius and Mossotti's relation. A single permittivity is a mean over directions, and the single index and the reflectance follow from the mean electronic permittivity. The principal indices are listed lowest first, and the birefringence is their spread.", "Tensors have x along a and y in the plane of a and b, and a Born tensor is that of the atom at its site's listed position, with a row for each direction of the field.", "The listed frequencies are harmonic, at Γ and transverse, with each degenerate set given once. Stability away from Γ wasn't calculated.", "The remaining notes are on the crystal's structure and ground state.", "r²SCAN puts Cu's and Ag's filled d levels too high, so such a compound's gap is typically 0.8 to 1.5 eV too narrow, and can close."], "values": {"static_permittivity": 11.3, "electronic_permittivity": 9.72, "ionic_permittivity": 1.58, "refractive_index": 3.12, "principal_refractive_indices": [2.933, 3.206, 3.206], "birefringence": 0.273, "reflectance_below_the_gap": 0.264, "electronic_polarisability_Å3_per_formula_unit": 8.31, "static_permittivity_tensor": [[12.3, 0, 0], [0, 12.3, 0], [0, 0, 9.24]], "electronic_permittivity_tensor": [[10.3, 0, 0], [0, 10.3, 0], [0, 0, 8.6]], "born_charges_e": [{"site": "Cu", "mean": 0.68, "tensor": [[0.31, 0, 0], [0, 0.31, 0], [0, 0, 1.43]]}, {"site": "Rh", "mean": 2.88, "tensor": [[3.64, 0, 0], [0, 3.64, 0], [0, 0, 1.35]]}, {"site": "O", "mean": -1.78, "tensor": [[-1.98, 0, 0], [0, -1.98, 0], [0, 0, -1.39]]}], "infrared_active_frequencies_cm-1": [138, 324, 569, 695], "permittivity_that_each_adds": [0.04, 0.0, 1.34, 0.21], "other_optical_frequencies_cm-1": [487, 657], "highest_polar_longitudinal_frequency_cm-1": 720}, "structure": {"cell": {"a": 3.085, "c": 17.023}, "sites": [["Cu", "3a", 0, 0, 0], ["Rh", "3b", 0, 0, 0.5], ["O", "6c", 0, 0, 0.1072]], "relaxed_in": "r²SCAN", "starting_structure": "a measured one from the Crystallography Open Database"}, "ground_state": {"method": "r²SCAN", "program": "dft", "energy_above_hull_meV_per_atom": 0, "magnetic_order": "none"}, "notes_on_the_results": {"notes": ["Of the 1.58 that the ions add to the mean permittivity, 1.34 comes from the vibration at 569 cm⁻¹ (kinetic energy 80% O and 19% Rh) and 0.21 from that at 695 cm⁻¹ (83% O and 12% Cu). The polar vibrations' mean frequency, weighted by what each adds and taken over inverse squares, is 583 cm⁻¹. That leaves out those under 569 cm⁻¹, which together add only 0.04.", "The lowest optical vibration's kinetic energy is 67% Cu and 29% Rh, and the highest one's 83% O and 12% Cu.", "The structure's symmetry forbids piezoelectricity."]}, "run_times": {"this_property": ["r²SCAN DFPT Γ-point phonons, permittivity and Born charges with their ground state (4 atoms, 500 k-points, 600-point k-mesh for the field's response in a reduced basis): 3.1 min on 4 vCPUs (AMD EPYC)."]}}